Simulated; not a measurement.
{"formula": "TaPt9Al2", "space_group": "P4/mmm", "property": "Bader charges", "method": {"name": "r²SCAN, with Bader's analysis of the density", "program": "our DFT code", "known_error": "In our tests on over 100 crystals, our DFT code's and VASP's mean charges of an element differed by 0.01 e in the median, and by about 0.3 e at most, in perchlorates, where our DFT code's match a calculation with all the electrons."}, "notes": ["Sites are numbered by element in the order of the structure's list, and are given only where an element's atoms differ by 0.05 e or more.", "A Bader charge is not an oxidation state: in a salt it's usually smaller, and in an alloy it also counts how the atoms share the space.", "Our own script averages the atoms' charges, and gives any maximum of the density on a bond between two like atoms of a non-metal or metalloid to those atoms.", "Electrons between the atoms, as in an electride, count as an atom's unless the density has a maximum there.", "The values leave out spin–orbit coupling."], "values": {"mean_charges_e": {"Ta": 1.88, "Pt": -0.68, "Al": 2.11}, "charges_of_unlike_sites_e": {"Pt1": -0.57, "Pt2": -0.83, "Pt3": -0.73, "Pt4": -0.6}, "mean_basin_volumes_Å3": {"Ta": 11.4, "Pt": 17.6, "Al": 5.5}}, "structure": {"cell": {"a": 3.927, "c": 11.713}, "sites": [["Ta", "1a", 0, 0, 0], ["Pt", "1c", 0.5, 0.5, 0], ["Pt", "2e", 0, 0.5, 0.5], ["Pt", "2h", 0.5, 0.5, 0.3335], ["Pt", "4i", 0, 0.5, 0.1663], ["Al", "2g", 0, 0, 0.3422]], "relaxed_in": "r²SCAN", "starting_structure": "a calculated one from the Alexandria database"}, "ground_state": {"method": "r²SCAN", "program": "our DFT code", "energy_above_hull_meV_per_atom": 0, "magnetic_order": "none"}, "run_times": {"this_property": ["Our DFT code, r²SCAN single point with Bader charges (12 atoms, 486 k-points): 37 s on 4 vCPUs (AMD EPYC)."]}}